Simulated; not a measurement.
{"formula": "Ca3Pd4Bi2", "space_group": "C2/m", "property": "electric field gradients and quadrupole couplings", "method": {"name": "r²SCAN", "program": "our DFT code", "known_error": "In our tests on 74 crystals, 83 quadrupole couplings of various elements lay typically 10% from the measured ones, and within 25% four times in five, though small ones can be far off."}, "notes": ["The gradients are for atoms at rest. Vzz is the tensor's principal value of largest size. A coupling is the size of eQVzz/h, for the isotope's tabulated quadrupole moment Q (Stone, IAEA, INDC(NDS)-0833, 2021, and for Bi arXiv:2503.19488). A site's number counts its element's sites in the structure's order. The gradients are calculated with harder PAW data than usual, which can change the gradients at elements other than Bi by about a tenth.", "Spin–orbit coupling is left out, which can move the gradients at and beside Bi. In our tests it moved some heavy elements' by next to nothing, and Bi's in Bi₂Se₃ by over half."], "caution": "Some of these results are doubtful; see the notes after them.", "structure": {"cell": {"a": 10.243, "b": 4.655, "c": 8.961, "beta": 95.24}, "sites": [["Ca", "2a", 0, 0, 0], ["Ca", "4i", 0.3696, 0, 0.6104], ["Pd", "4i", 0.0803, 0, 0.626], ["Pd", "4i", 0.2661, 0, 0.912], ["Bi", "4i", 0.3299, 0, 0.2216]], "relaxed_in": "r²SCAN", "starting_structure": "a calculated one from the Alexandria database"}, "values": {"sites": {"Ca1": {"Vzz_1e21_V_per_m2": -3.15, "asymmetry": 0.45, "isotope": "43Ca", "quadrupole_coupling_size_MHz": 3.11, "highest_NQR_line_MHz": 0.653}, "Ca2": {"Vzz_1e21_V_per_m2": 1.59, "asymmetry": 0.98, "isotope": "43Ca", "quadrupole_coupling_size_MHz": 1.57, "highest_NQR_line_MHz": 0.301}, "Pd1": {"Vzz_1e21_V_per_m2": 10.7, "asymmetry": 0.76, "isotope": "105Pd", "quadrupole_coupling_size_MHz": 170, "highest_NQR_line_MHz": 46.8}, "Pd2": {"Vzz_1e21_V_per_m2": 9.7, "asymmetry": 0.41, "isotope": "105Pd", "quadrupole_coupling_size_MHz": 155, "highest_NQR_line_MHz": 45.0}, "Bi": {"Vzz_1e21_V_per_m2": -21.1, "asymmetry": 0.28, "Vzz_axis": "at 82° to its shortest bond (to Pd)", "isotope": "209Bi", "quadrupole_coupling_size_MHz": 216, "highest_NQR_line_MHz": 35.7}}}, "ground_state": {"method": "r²SCAN", "program": "our DFT code", "energy_above_hull_meV_per_atom": 78, "magnetic_order": "none"}, "notes_on_the_results": {"notes": ["By Löwdin's projections, Bi's p orbital along the axis of Vzz holds 1.39 electrons, and the two across it 1.18 each on average. These counts move charge from anions to cations, so they compare only between sites with like neighbours, and to about 0.03 electron. In our tests such counts followed large changes of a gradient, but not always those of about 10%.", "The gradient at Pd1 and Pd2 is what is left of large parts that cancel. In our repeats of gradients over 0.3 × 10²¹ V/m² that passed our other checks, our DFT code's and VASP's sizes differed by over a quarter at 3 of 36 sites of Pd and 12 of 55 of Pt.", "At Ca1, Ca2, Pd1 and Pd2, a coarser mesh of k-points may change the gradient by up to a quarter, or by 0.04 × 10²¹ V/m² where it is small.", "Where the asymmetry is near 1, Vzz's sign and axis say little."]}, "run_times": {"this_property": ["Our DFT code, r²SCAN single point with electric field gradients, 2 runs (9 atoms, 800 eV cutoff): 58 s (960 k-points) and 1.8 min (1,920 k-points) on 16 vCPUs (AMD EPYC).", "Our DFT code, r²SCAN single point (9 atoms, 450 k-points): 17 s on 16 vCPUs (AMD EPYC).", "Together these used 49 vCPU-minutes."]}}